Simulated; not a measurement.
{"property": "adsorption energy beyond DFT", "adsorbate": "aniline", "adsorbate_name": "aniline", "adsorbate_formula": "C6H7N", "surface": "bare monoclinic ZrO₂(-111)", "series": ["Adsorption of ammonia and the primary amines, RNH2, on bare monoclinic ZrO₂(-111), changing the group R", "Adsorption of substituted benzenes on bare monoclinic ZrO₂(-111), changing the substituent", "Adsorption of aniline on bare oxides, changing the oxide", "Adsorption of aniline on monoclinic ZrO₂(-111), changing how the surface is ended"], "definition": "The energy of the slab with one adsorbate, less those of the relaxed clean slab and the free adsorbate, so that a negative one means binding. It has no zero-point, thermal or spin–orbit term.", "slab": "The slab was cut from the bulk crystal, with 3 trilayers, of which the lowest is held. Its back is bare and relaxed. Its cell has 72 O and 36 Zr, and one adsorbate on one side, which is 0.75 per nm².", "structures": "A value beyond DFT is from single points on r²SCAN+rVV10's lattice and structures, and not at its own minimum. The structure with the adsorbate is the lowest found in which it stays whole, from poses that learned potentials proposed. Its N is bonded to 1 Zr of the surface. It donates 1 hydrogen bond.", "methods": {"RPA": "Exact exchange and the RPA's correlation on PBEsol's orbitals, with PAW, cutoffs of 570 eV for the orbitals and 200 eV for the response, and the DFT code's own corrections for that cutoff and for the mesh. It takes the whole slab, without spin, in a cell 22 Å high, with the Γ point, and the free adsorbate in a box. rSE adds renormalised single excitations.", "the functionals": "Plane-wave PAW DFT, with a dipole correction and Gaussian smearing of 0.01 eV, extrapolated to none. r²SCAN+rVV10 relaxed the slabs at a cutoff of 570 eV with the Γ point. rev-vdW-DF2, RPBE-D3, HSE06-D3 and ωB97M-V are self-consistent single points on those structures, at 510 eV (570 for ωB97M-V). D3 is the dftd3 library's, with zero damping for RPBE and Becke–Johnson damping for HSE06. The free adsorbate is in a box, at Γ, relaxed from a conformer that the learned potential OrbMol chose. The DFT code's cutoffs are the middle of a smooth edge, and its single points have its search for lower electronic states. The slab's runs have no spin, and that with the adsorbate was tested for a magnetic state."}, "known_errors": {"beyond DFT": "This sort of face and adsorbate is unchecked against measurements. Against 13 measured energies of small molecules on bare TiO₂, RPA+rSE erred by 0.23 eV (29%) on average, nearly all by binding too strongly, which missed our marks; RPA erred by 0.06 eV (8%) on average, which met our marks; r²SCAN+rVV10 erred by 0.14 eV (18%) in the same cases. rSE can overshoot in bonds to a metal with an empty d shell. In 76 adsorptions on covalent faces, mostly weak ones (with a median of 0.4 eV), correcting a cluster to CCSD(T) moved RPA+rSE by 0.03 eV (6%) on average, and the RPA alone lay 0.09 eV (17%) from the result. In tests of convergence alone, a finer mesh or a higher response cutoff moved the RPA by 0.01 eV (1%) on average.", "the functionals": "Against 25 measured energies of small molecules on bare MgO, TiO₂ and ZnO, r²SCAN+rVV10 passed our check. It missed them by 0.12 eV on average (20% of their mean), always binding too strongly, and changes between like cases by 0.08 eV (23%). The other methods' errors in the energies were 9% in rev-vdW-DF2, 17% in RPBE-D3, 24% in HSE06-D3 and 19% in ωB97M-V. In 76 adsorptions of molecules on silicon and, less often, its oxide and nitride, mostly weak ones, the mean differences from our values corrected to CCSD(T) were 8% (0.05 eV) for r²SCAN+rVV10, 10% for rev-vdW-DF2, 12% for ωB97M-V, 15% for RPBE-D3 and 17% for HSE06-D3. In 70 random cases, two searches that were at least as thorough as this one differed by over 0.05 eV in five (by up to 1.2 eV, or about 50%), and in a sixth only one of them found a minimum with the molecule whole. So a lower structure is missed in a few per cent or more. In 25 cases, 1.3 to 2 times the area moved the energy by 0.02 eV on average (1%), and 0.19 at most. In 27 cases on nine crystalline faces, a slab half as thick again moved it by 0.01 eV on average (1%) and 0.08 at most, but on rutile TiO₂(110) the thickness moved it by up to 0.3 eV (12%)."}, "adsorption_energy_eV": {"RPA+rSE": -1.75, "RPA": -1.56, "r²SCAN+rVV10": -1.69, "rev-vdW-DF2": -1.46, "RPBE-D3": -1.48, "HSE06-D3": -1.84, "ωB97M-V": -1.86}, "agreement": "All the methods agree on the sign.", "parts_of_RPA+rSE_eV": {"without_correlation": -0.09, "RPA_correlation": -1.47, "single_excitations": -0.19}, "structure": {"about": "In Å, from the slab's nearest atom, with z along the outward normal.", "cell_ang": [[11.97, 0.0, 0.0], [-4.981, 11.115, 0.0], [0.0, 0.0, 30.0]], "adsorbate": ["N -1.17 -2.62 1.17", "C 0.06 -3.23 1.59", "C 0.12 -4.60 1.86", "C 1.31 -5.17 2.28", "C 2.45 -4.40 2.44", "C 2.40 -3.04 2.15", "C 1.21 -2.45 1.73", "H -1.04 -1.61 1.07", "H -1.91 -2.80 1.84", "H -0.76 -5.21 1.72", "H 1.33 -6.24 2.47", "H 3.38 -4.85 2.76", "H 3.28 -2.42 2.28", "H 1.16 -1.39 1.53"], "nearest_atoms_of_the_slab": ["O 0.00 0.00 0.00", "O -2.73 -0.85 -0.50", "Zr -2.09 -2.99 -1.10", "O -0.62 -7.31 0.01", "O -0.08 -2.40 -1.36", "O 3.02 -0.81 -0.45", "O -0.86 -4.76 -1.00", "Zr 1.16 -0.74 -1.47", "O 3.00 -4.65 -0.60", "O -3.30 -4.56 -0.41", "Zr -2.15 -6.44 -0.92", "Zr -1.48 0.99 -0.92", "Zr 4.18 -2.74 -0.89", "Zr 1.08 -4.22 -1.44", "O 5.70 -3.63 0.02", "O 2.35 -8.23 -0.44"]}, "run_times": ["the RPA on PBEsol's orbitals, in the DFT code, 2 runs (14 to 122 atoms): 38 to 61 s each on one H200.", "the RPA on PBEsol's orbitals, in the DFT code (108 atoms): 62 s on one H100."]}